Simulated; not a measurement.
{"formula": "LaRhGa2", "space_group": "P2_1/m", "property": "relaxed structure and formation energy", "method": {"name": "r²SCAN", "program": "dft", "known_error": "On alloys and other crystals with few anions or none in our tests, it missed measured formation enthalpies by 0.05 eV per atom and volumes by 1.5% on average. Its competing phases and elements may have used any of our builds. Put on one zero, their energies agreed within 0.13 meV per atom in nine of ten, but about one magnetic run in fifty ended in another state."}, "notes": ["A learned potential took the relaxation's first steps, and DFT finished it. No distortion of lower symmetry was looked for, except any that an order of spins or orbitals brings, so the crystal may be unstable against one.", "The hull is built from a list of measured and predicted phases of these elements, in the same method. Most of those were relaxed by a learned potential and then loosely by DFT, which in a few left the potential's cell as it was.", "In our tests the cohesive energies of 22 transition metals missed by 0.4 eV per atom on average, and a compound carries its elements' errors in proportion.", "The states at the Fermi level are averaged over about 0.1 eV.", "The formation energy is relative to double hcp La, fcc Rh and α-Ga.", "Our list of phases has no other structure of this formula, so none was compared."], "values": {"formation_energy_eV_per_atom": -0.814, "energy_above_hull_meV_per_atom": 55, "cohesive_energy_eV_per_atom": 4.58, "band_gap_eV": 0.0, "states_at_fermi_level_per_eV_per_atom": 0.51, "unenhanced_sommerfeld_coefficient_mJ_per_K2_per_mol_of_atoms": 1.21, "density_g_per_cm3": 7.88, "volume_Å3_per_atom": 20.08, "magnetic_order": "none", "dimensions_of_bonding": 3, "is_polar": false, "nearest_neighbours_Å": {"Rh–Ga": 2.61, "La–Rh": 2.79}, "neighbours": {"La": "3 Rh (1 at 2.79, 1 at 3.16 and 1 at 3.22 Å), 10 Ga (2 at 3.21, 4 at 3.24 and 4 at 3.44 Å) and 2 La at 3.88 Å", "Rh": "6 Ga at 2.61 Å and 3 La (1 at 2.79, 1 at 3.16 and 1 at 3.22 Å)", "Ga": "3 Rh at 2.61 Å, 3 Ga (1 at 2.87, 1 at 2.91 and 1 at 2.96 Å) and 5 La (1 at 3.21, 2 at 3.24 and 2 at 3.44 Å) [1 more Ga at 3.40 Å]"}, "lowest_mixture_of_other_formulas": [{"formula": "LaRh2Ga2", "space_group": "I4/mmm", "share_of_atoms": 0.625, "formation_energy_eV_per_atom": -0.9, "structure_is_from": "OQMD"}, {"formula": "LaGa2", "space_group": "P6/mmm", "share_of_atoms": 0.375, "formation_energy_eV_per_atom": -0.819, "structure_is_from": "the Materials Project"}], "energy_above_that_mixture_meV_per_atom": 55}, "structure": {"cell": {"a": 4.249, "b": 7.319, "c": 5.573, "beta": 112}, "sites": [["La", "2e", 0.0601, 0.25, 0.1237], ["Rh", "2e", 0.796, 0.25, 0.5845], ["Ga", "4f", 0.3426, 0.054, 0.6802]], "relaxed_in": "r²SCAN", "before_relaxation": {"source": "a calculated one from the Alexandria database", "space_group": "P2_1/m", "cell": {"a": 4.317, "b": 7.366, "c": 5.48, "beta": 112.04}, "sites": [["La", "2e", 0.0666, 0.25, 0.1367], ["Rh", "2e", 0.8031, 0.25, 0.591], ["Ga", "4f", 0.3532, 0.0534, 0.6968]]}}, "notes_on_the_results": {"notes": ["The crystal's structure is within 0.1 Å of space group Cmcm.", "No lower state came from starting with parallel or opposed spins."]}, "run_times": {"relaxation_and_ground_state": ["The learned potential PET-MAD, first guess at the structure, which DFT may not use (8 atoms): 11 s on 4 vCPUs (Intel Xeon).", "r²SCAN single point, 8 runs (8 atoms): from 15 s (210 k-points, light settings) to 34 s (210 k-points, spin-polarised, light settings) on 4 vCPUs (Intel Xeon), summing to 2.9 min.", "r²SCAN single point, 4 runs (16 atoms, 120 k-points, spin-polarised, light settings): 11 to 30 s each on 16 vCPUs, summing to 76 s.", "r²SCAN relaxation, 2 runs (8 atoms, 10 steps): 24 s (560 k-points) and 26 s (280 k-points) on 16 vCPUs.", "r²SCAN single point with band energies (8 atoms, 280 k-points, bands at 406 k-points): 15 s on 16 vCPUs (Intel Xeon).", "Together these used 50 vCPU-minutes."]}}